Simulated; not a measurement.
{"formula": "C14H12CdN8S2", "space_group": "C2/c", "property": "Bader charges", "method": {"name": "r²SCAN+rVV10, with Bader's analysis of the density", "program": "our DFT code", "known_error": "In our tests on over 100 crystals, our DFT code's and VASP's mean charges of an element differed by 0.01 e in the median, and by about 0.3 e at most, in perchlorates, where our DFT code's match a calculation with all the electrons."}, "notes": ["Sites are numbered by element in the order of the structure's list, and are given only where an element's atoms differ by 0.05 e or more.", "A Bader charge is not an oxidation state: in a salt it's usually smaller, and in an alloy it also counts how the atoms share the space.", "Our own script averages the atoms' charges, and gives any maximum of the density on a bond between two like atoms of a non-metal or metalloid to those atoms.", "The remaining notes are on the crystal's structure and ground state.", "The gap in r²SCAN+rVV10 is typically 20 to 30% too narrow, by our tests."], "structure": {"cell": {"a": 22.763, "b": 9.364, "c": 7.83, "beta": 98.79}, "sites": [["Cd", "4c", 0.25, 0.25, 0], ["C", "8f", 0.0216, 0.1362, 0.4726], ["C", "8f", 0.0313, 0.12, 0.9606], ["C", "8f", 0.0463, 0.2829, 0.4515], ["C", "8f", 0.0527, 0.0154, 0.4329], ["C", "8f", 0.1371, 0.4389, 0.804], ["C", "8f", 0.1369, 0.2404, 0.6755], ["C", "8f", 0.2144, 0.0797, 0.3493], ["N", "8f", 0.0906, 0.4472, 0.6811], ["N", "8f", 0.0912, 0.3191, 0.6003], ["N", "8f", 0.1668, 0.3134, 0.8059], ["N", "8f", 0.2406, 0.0138, 0.9263], ["H", "8f", 0.0121, 0.3651, 0.4459], ["H", "8f", 0.0557, 0.2139, 0.9304], ["H", "8f", 0.0673, 0.2895, 0.3352], ["H", "8f", 0.0934, 0.0276, 0.3779], ["H", "8f", 0.1511, 0.4755, 0.3931], ["H", "8f", 0.1473, 0.1342, 0.6356], ["S", "8f", 0.1774, 0.2103, 0.2451]], "relaxed_in": "r²SCAN+rVV10", "starting_structure": "a measured one from the Crystallography Open Database"}, "values": {"mean_charges_e": {"Cd": 1.28, "C": 0.42, "N": -1.08, "H": 0.1, "S": 0.15}, "charges_of_unlike_sites_e": {"C1": -0.02, "C2": -0.03, "C3": 0.33, "C4": -0.04, "C5": 1.07, "C6": 1.08, "C7": 0.55, "N1": -0.74, "N2": -0.88, "N3": -1.3, "N4": -1.41, "H1": 0.09, "H2": 0.05, "H3": 0.08, "H4": 0.06, "H5": 0.14, "H6": 0.16}, "mean_basin_volumes_Å3": {"Cd": 15.3, "C": 9.7, "N": 15.6, "H": 6.2, "S": 29.6}}, "ground_state": {"method": "r²SCAN+rVV10", "program": "our DFT code", "energy_above_hull_meV_per_atom": 236, "magnetic_order": "none"}, "run_times": {"this_property": ["Our DFT code, r²SCAN+rVV10 single point with Bader charges (74 atoms, 60 k-points): 35 s on 16 vCPUs (AMD EPYC)."]}}